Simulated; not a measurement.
{"material": "amorphous Sn₇₀In₃₀ oxide", "family": "amorphous oxide semiconductors", "design": {"base": "Sn", "second": "In", "second_percent": 30, "third": null, "third_percent": 0, "fourth": null, "fourth_percent": 0}, "nominal_atomic_percent": {"In": 10.53, "O": 64.91, "Sn": 24.56}, "method": "One cell of this glass, which learned potentials quenched from the melt and DFT then relaxed. One cell's values scatter about the glass's. Springs kept the hot anions from pairing. So fast a quench leaves more disorder than a real glass has, and the composition may really crystallise or unmix. VASP then calculated the cells in r²SCAN+rVV10 at one k-point, without spin. A cell counts as relaxed if no force is over 0.15 eV/Å. A learned potential proposes how the ions follow a strain or a field, and directions in which it slides are pinned. That can leave one cell's modulus a fifth too high. The moduli are Voigt's averages, an upper bound. Neighbours are counted within 1.32 times the cation's usual distance to its three nearest anions, and their means are over the cations. The mean bond length averages each kind of bond's median. The formation energy is from the elements' crystals and molecules, whose runs had their own cutoff and k-meshes, with no correction. The electrons' responses are plain r²SCAN's. ε∞ is from our DFT code, by perturbation theory on a 3×3×3 mesh, with the cells as VASP had relaxed them. The ions' part of κ is VASP's, with Born charges from a finite field at one k-point. The spectrum is VASP's, of independent electrons on a 3×3×3 mesh, with the empty bands raised by HSE06's shift. Tauc's line is fitted where α is 30,000 to 200,000 per cm, and no gap is given where it ends well below the cells' lowest transitions. The index is at 633 nm, from our DFT code's ε∞, with that spectrum's dispersion.", "check_against_measurements": {"summary": "Against measurements on dense films and bulk glasses of oxides and oxynitrides, this method's mean error, and its root-mean-square error in a change, were: density 1% low and 5% (45 cases); Young's modulus 18% low and 21% (29 cases); index 1% high and 3% (34 cases); dielectric constant κ 3% low and 37% (76 cases); Tauc gap 13% low and 23% (31 cases, and 1 with no value). Over amorphous materials of all sorts, they were 1% high and 2% for 50 bond lengths, and 1% high and 13% for 53 coordination numbers. No formation energy or thermal conductivity was compared. Those cases had ε∞ from VASP's finite field at one k-point, so the index and κ with our DFT code's ε∞ haven't been compared with measurements.", "properties": {"density": {"bar": "met", "least_change_taken_as_resolved": "12%"}, "Young's modulus": {"bar": "missed, with an error in a change of 21% (23% among films), against a bar of 11% and 64% for predicting no change", "least_change_taken_as_resolved": "26%"}, "refractive index": {"bar": "missed, with an error in a change of 4.1% among films, against a bar of 3.5% and 19% for predicting no change", "least_change_taken_as_resolved": "7%"}, "dielectric constant κ": {"bar": "missed, with an error in a change of 37% (45% among films), against a bar of 15% and 90% for predicting no change", "least_change_taken_as_resolved": "57%"}, "mean bond length": {"bar": "missed, with an error in a change of 2.7% among films, against a bar of 2% and 22% for predicting no change", "least_change_taken_as_resolved": "4%"}, "mean coordination number": {"bar": "missed, with an error in a change of 13% (15% among films), against a bar of 10% and 69% for predicting no change", "least_change_taken_as_resolved": "17%"}}}, "atoms_in_the_cell": {"In": 10, "O": 63, "Sn": 24}, "density_g_per_cm3": 6.757, "youngs_modulus_gpa": 138.058, "mean_coordination": 5.706, "mean_bond_length_angstrom": 2.094, "formation_energy_ev_per_atom": -1.747, "static_dielectric_constant": 14.848, "refractive_index": 2.181, "bulk_modulus_gpa": 124.5, "shear_modulus_gpa": 52.486, "electronic_dielectric_constant": 4.476, "hse06_gap_between_levels_at_gamma_ev": 2.178, "failures": [], "structure_from_the_learned_potential": {"cubic_cell_side_angstrom": 10.724, "positions_angstrom": {"In": [[6.219, 3.478, 5.86], [4.659, 3.852, 9.987], [6.956, 5.174, 2.137], [2.57, 0.373, 10.3], [1.765, 4.939, 5.144], [4.744, 8.71, 8.368], [5.881, 8.603, 1.017], [0.204, 7.407, 2.679], [8.047, 1.947, 3.477], [7.526, 2.836, 8.982]], "O": [[0.998, 5.749, 1.216], [3.846, 4.865, 0.946], [3.519, 5.239, 6.297], [4.324, 10.286, 0.925], [8.859, 3.12, 10.65], [8.597, 0.964, 9.171], [7.516, 8.48, 10.003], [2.986, 4.647, 8.903], [7.405, 3.85, 4.103], [1.769, 1.262, 4.197], [6.582, 4.642, 9.577], [9.652, 9.093, 3.462], [5.168, 0.566, 5.914], [1.638, 9.457, 9.325], [6.262, 10.277, 8.115], [3.691, 7.176, 9.592], [3.733, 2.083, 1.921], [6.514, 6.612, 0.732], [3.872, 10.483, 8.835], [10.201, 0.58, 6.463], [9.259, 5.839, 10.032], [6.192, 5.546, 6.038], [9.069, 1.021, 1.978], [6.129, 7.26, 8.056], [1.744, 0.286, 1.492], [6.895, 8.978, 2.842], [5.78, 8.181, 5.339], [10.053, 10.181, 0.321], [0.399, 8.842, 6.138], [8.542, 6.598, 7.838], [9.958, 9.159, 8.578], [5.726, 1.899, 10.038], [5.675, 2.965, 7.792], [7.924, 0.212, 4.737], [3.399, 7.957, 6.911], [5.205, 5.524, 3.372], [8.153, 9.046, 6.629], [0.225, 4.034, 9.134], [3.066, 2.344, 9.935], [6.089, 1.034, 3.161], [3.295, 2.017, 7.244], [0.244, 5.875, 4.067], [8.32, 6.719, 4.621], [9.586, 4.636, 6.383], [4.028, 7.786, 1.761], [5.996, 3.335, 1.674], [9.037, 4.953, 2.21], [1.456, 8.96, 3.502], [8.019, 2.555, 6.89], [0.913, 6.827, 9.258], [0.764, 1.248, 9.003], [2.392, 10.46, 6.375], [7.005, 10.496, 0.704], [1.112, 3.16, 6.524], [9.572, 7.908, 1.137], [1.063, 6.081, 6.831], [2.292, 3.93, 3.303], [3.908, 9.913, 4.025], [9.855, 2.904, 4.292], [2.876, 7.002, 4.409], [4.497, 2.963, 4.673], [1.635, 8.226, 0.996], [0.467, 2.729, 1.026]], "Sn": [[4.277, 3.837, 2.774], [1.75, 2.114, 2.439], [7.35, 6.493, 9.581], [9.917, 2.601, 6.277], [0.14, 8.427, 10.294], [5.001, 1.13, 8.019], [2.916, 9.462, 2.239], [9.874, 1.396, 0.02], [2.306, 8.746, 5.296], [10.282, 5.682, 8.107], [8.624, 9.719, 1.82], [2.822, 6.55, 0.618], [9.476, 9.749, 5.295], [2.682, 6.365, 7.965], [5.599, 1.215, 1.225], [1.879, 2.984, 8.431], [10.236, 4.561, 0.515], [0.789, 10.277, 7.692], [6.017, 10.072, 4.388], [3.359, 1.321, 5.342], [7.363, 7.177, 6.317], [9.211, 4.959, 4.348], [8.084, 9.822, 8.637], [4.649, 6.446, 5.104]]}}, "structure_relaxed_by_dft": {"cubic_cell_side_angstrom": 10.714, "positions_angstrom": {"In": [[6.211, 3.481, 5.86], [4.655, 3.848, 9.978], [6.949, 5.167, 2.135], [2.568, 0.368, 10.297], [1.776, 4.927, 5.136], [4.74, 8.705, 8.357], [5.871, 8.591, 1.031], [0.186, 7.396, 2.685], [8.03, 1.952, 3.464], [7.526, 2.842, 8.976]], "O": [[0.997, 5.747, 1.204], [3.845, 4.86, 0.948], [3.537, 5.232, 6.3], [4.318, 10.269, 0.925], [8.841, 3.124, 10.652], [8.579, 0.966, 9.177], [7.505, 8.482, 9.99], [2.98, 4.641, 8.893], [7.398, 3.854, 4.101], [1.758, 1.253, 4.203], [6.577, 4.644, 9.574], [9.646, 9.097, 3.453], [5.164, 0.577, 5.909], [1.645, 9.442, 9.31], [6.258, 10.271, 8.088], [3.699, 7.163, 9.586], [3.724, 2.067, 1.929], [6.519, 6.612, 0.741], [3.87, 10.473, 8.831], [10.199, 0.579, 6.448], [9.25, 5.837, 10.02], [6.198, 5.546, 6.023], [9.058, 1.024, 1.971], [6.122, 7.249, 8.049], [1.734, 0.281, 1.5], [6.891, 8.969, 2.851], [5.774, 8.177, 5.337], [10.056, 10.174, 0.325], [0.404, 8.824, 6.13], [8.543, 6.609, 7.826], [9.949, 9.158, 8.567], [5.721, 1.89, 10.026], [5.666, 2.977, 7.79], [7.919, 0.219, 4.734], [3.38, 7.962, 6.912], [5.2, 5.514, 3.368], [8.147, 9.04, 6.615], [0.22, 4.031, 9.121], [3.058, 2.346, 9.944], [6.075, 1.025, 3.158], [3.292, 2.019, 7.251], [0.248, 5.853, 4.057], [8.326, 6.722, 4.612], [9.563, 4.63, 6.384], [4.024, 7.769, 1.767], [5.999, 3.319, 1.676], [9.033, 4.952, 2.207], [1.449, 8.944, 3.5], [8.011, 2.538, 6.883], [0.912, 6.827, 9.233], [0.746, 1.25, 8.994], [2.389, 10.458, 6.364], [6.997, 10.483, 0.707], [1.116, 3.148, 6.516], [9.556, 7.896, 1.13], [1.069, 6.06, 6.815], [2.287, 3.919, 3.3], [3.905, 9.885, 4.018], [9.854, 2.899, 4.283], [2.868, 6.987, 4.404], [4.491, 2.966, 4.668], [1.639, 8.224, 0.986], [0.469, 2.727, 1.022]], "Sn": [[4.271, 3.827, 2.766], [1.74, 2.104, 2.444], [7.344, 6.495, 9.574], [9.91, 2.598, 6.269], [0.138, 8.421, 10.28], [5.004, 1.131, 8.017], [2.906, 9.445, 2.235], [9.865, 1.399, 0.026], [2.312, 8.742, 5.286], [10.276, 5.681, 8.093], [8.618, 9.707, 1.811], [2.822, 6.545, 0.615], [9.471, 9.742, 5.29], [2.688, 6.355, 7.951], [5.585, 1.206, 1.221], [1.873, 2.977, 8.432], [10.224, 4.56, 0.514], [0.793, 10.265, 7.683], [6.012, 10.068, 4.393], [3.35, 1.335, 5.349], [7.36, 7.174, 6.307], [9.205, 4.954, 4.345], [8.075, 9.821, 8.622], [4.65, 6.44, 5.093]]}}, "run_times": ["r²SCAN response to a field in our DFT code, 4 runs (97 atoms): 25 to 35 s each on one H100."]}